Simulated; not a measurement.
{"formula": "Cs4In2S5", "space_group": "P-1", "property": "infrared spectrum", "method": {"name": "r²SCAN+rVV10, from the harmonic vibrations at Γ and the Born charges, with the response to a field in r²SCAN", "program": "dft", "known_error": "In our tests of r²SCAN on 200 measured infrared and Raman lines of 41 crystals, half of the frequencies were within 1.6% and nine in ten within 7%, soft ones worst, but no intensity was compared with a measurement."}, "notes": ["By symmetry, the optical modes are 33Ag, seen in Raman spectra alone; and 30Au, seen in infrared spectra alone.", "Only a few kinds of bond are examined in naming a mode's motion, so it may also stretch others.", "The lines are at their harmonic, transverse frequencies. Stability away from Γ wasn't calculated. Intensities are areas, averaged over directions and for a mole of the formula as it's written. A relative one has the largest as 100, and is null where symmetry forbids the line. Only the main shares of the kinetic energy are given.", "The remaining notes are on the crystal's structure and ground state.", "The gap in r²SCAN+rVV10 is typically 20 to 30% too narrow, by our tests."], "values": {"infrared_active_lines": 30, "strongest_line_cm-1": 260, "its_intensity_km_per_mol": 404, "total_intensity_km_per_mol": 2377, "highest_polar_longitudinal_frequency_cm-1": 360, "lines": [{"frequency_cm-1": 20, "symmetry": "Au", "relative_intensity": 3, "raman_active": false, "kinetic_energy": "Cs 90%"}, {"frequency_cm-1": 27, "symmetry": "Ag", "relative_intensity": null, "raman_active": true, "kinetic_energy": "Cs 62%, S 27%"}, {"frequency_cm-1": 30, "symmetry": "Ag", "relative_intensity": null, "raman_active": true, "kinetic_energy": "Cs 96%"}, {"frequency_cm-1": 34, "symmetry": "Au", "relative_intensity": 0, "raman_active": false, "kinetic_energy": "Cs 65%, In 21%"}, {"frequency_cm-1": 40, "symmetry": "Ag", "relative_intensity": null, "raman_active": true, "kinetic_energy": "Cs 87%"}, {"frequency_cm-1": 41, "symmetry": "Au", "relative_intensity": 2, "raman_active": false, "kinetic_energy": "Cs 82%"}, {"frequency_cm-1": 43, "symmetry": "Ag", "relative_intensity": null, "raman_active": true, "kinetic_energy": "Cs 92%"}, {"frequency_cm-1": 45, "symmetry": "Ag", "relative_intensity": null, "raman_active": true, "kinetic_energy": "Cs 76%"}, {"frequency_cm-1": 46, "symmetry": "Au", "relative_intensity": 0, "raman_active": false, "kinetic_energy": "Cs 73%"}, {"frequency_cm-1": 48, "symmetry": "Au", "relative_intensity": 0, "raman_active": false, "kinetic_energy": "Cs 88%"}, {"frequency_cm-1": 49, "symmetry": "Au", "relative_intensity": 1, "raman_active": false, "kinetic_energy": "Cs 82%"}, {"frequency_cm-1": 50, "symmetry": "Ag", "relative_intensity": null, "raman_active": true, "kinetic_energy": "Cs 70%, In 15%"}, {"frequency_cm-1": 52, "symmetry": "Ag", "relative_intensity": null, "raman_active": true, "kinetic_energy": "Cs 91%"}, {"frequency_cm-1": 55, "symmetry": "Au", "relative_intensity": 3, "raman_active": false, "kinetic_energy": "Cs 73%, In 19%"}, {"frequency_cm-1": 56, "symmetry": "Ag", "relative_intensity": null, "raman_active": true, "kinetic_energy": "Cs 85%"}, {"frequency_cm-1": 60, "symmetry": "Ag", "relative_intensity": null, "raman_active": true, "kinetic_energy": "Cs 82%"}, {"frequency_cm-1": 61, "symmetry": "Ag", "relative_intensity": null, "raman_active": true, "kinetic_energy": "Cs 92%"}, {"frequency_cm-1": 61, "symmetry": "Au", "relative_intensity": 0, "raman_active": false, "kinetic_energy": "Cs 87%"}, {"frequency_cm-1": 65, "symmetry": "Ag", "relative_intensity": null, "raman_active": true, "kinetic_energy": "Cs 78%"}, {"frequency_cm-1": 67, "symmetry": "Au", "relative_intensity": 1, "raman_active": false, "kinetic_energy": "Cs 69%, In 19%"}, {"frequency_cm-1": 68, "symmetry": "Ag", "relative_intensity": null, "raman_active": true, "kinetic_energy": "Cs 56%, In 27%, S 17%"}, {"frequency_cm-1": 70, "symmetry": "Au", "relative_intensity": 6, "raman_active": false, "kinetic_energy": "Cs 44%, In 42%"}, {"frequency_cm-1": 70, "symmetry": "Ag", "relative_intensity": null, "raman_active": true, "kinetic_energy": "Cs 65%, In 22%"}, {"frequency_cm-1": 73, "symmetry": "Au", "relative_intensity": 7, "raman_active": false, "kinetic_energy": "Cs 68%, In 17%, S 15%"}, {"frequency_cm-1": 77, "symmetry": "Au", "relative_intensity": 4, "raman_active": false, "kinetic_energy": "Cs 45%, In 38%, S 16%"}, {"frequency_cm-1": 79, "symmetry": "Au", "relative_intensity": 5, "raman_active": false, "kinetic_energy": "Cs 51%, In 30%, S 19%"}, {"frequency_cm-1": 81, "symmetry": "Ag", "relative_intensity": null, "raman_active": true, "kinetic_energy": "In 47%, Cs 42%"}, {"frequency_cm-1": 85, "symmetry": "Au", "relative_intensity": 22, "raman_active": false, "kinetic_energy": "Cs 52%, S 26%, In 22%"}, {"frequency_cm-1": 88, "symmetry": "Ag", "relative_intensity": null, "raman_active": true, "kinetic_energy": "Cs 51%, In 27%, S 22%"}, {"frequency_cm-1": 91, "symmetry": "Au", "relative_intensity": 0, "raman_active": false, "kinetic_energy": "In 47%, S 34%, Cs 20%"}, {"frequency_cm-1": 94, "symmetry": "Ag", "relative_intensity": null, "raman_active": true, "kinetic_energy": "S 44%, In 37%, Cs 19%"}, {"frequency_cm-1": 98, "symmetry": "Ag", "relative_intensity": null, "raman_active": true, "kinetic_energy": "S 65%, In 24%"}, {"frequency_cm-1": 100, "symmetry": "Au", "relative_intensity": 0, "raman_active": false, "kinetic_energy": "S 83%"}, {"frequency_cm-1": 106, "symmetry": "Ag", "relative_intensity": null, "raman_active": true, "kinetic_energy": "S 50%, In 42%"}, {"frequency_cm-1": 110, "symmetry": "Au", "relative_intensity": 10, "raman_active": false, "kinetic_energy": "S 69%, In 22%"}, {"frequency_cm-1": 118, "symmetry": "Ag", "relative_intensity": null, "raman_active": true, "kinetic_energy": "S 61%, In 35%"}, {"frequency_cm-1": 122, "symmetry": "Ag", "relative_intensity": null, "raman_active": true, "kinetic_energy": "In 61%, S 35%"}, {"frequency_cm-1": 126, "symmetry": "Ag", "relative_intensity": null, "raman_active": true, "kinetic_energy": "S 85%"}, {"frequency_cm-1": 134, "symmetry": "Au", "relative_intensity": 19, "raman_active": false, "kinetic_energy": "S 87%"}, {"frequency_cm-1": 137, "symmetry": "Ag", "relative_intensity": null, "raman_active": true, "kinetic_energy": "In 48%, S 42%"}, {"frequency_cm-1": 139, "symmetry": "Au", "relative_intensity": 23, "raman_active": false, "kinetic_energy": "S 78%, In 15%"}, {"frequency_cm-1": 144, "symmetry": "Ag", "relative_intensity": null, "raman_active": true, "kinetic_energy": "S 87%"}, {"frequency_cm-1": 149, "symmetry": "Au", "relative_intensity": 45, "raman_active": false, "kinetic_energy": "S 89%"}, {"frequency_cm-1": 155, "symmetry": "Ag", "relative_intensity": null, "raman_active": true, "kinetic_energy": "S 81%"}, {"frequency_cm-1": 160, "symmetry": "Au", "relative_intensity": 31, "raman_active": false, "kinetic_energy": "S 88%"}, {"frequency_cm-1": 172, "symmetry": "Au", "relative_intensity": 25, "raman_active": false, "kinetic_energy": "S 88%"}, {"frequency_cm-1": 174, "symmetry": "Ag", "relative_intensity": null, "raman_active": true, "kinetic_energy": "S 87%"}, {"frequency_cm-1": 242, "symmetry": "Ag", "relative_intensity": null, "raman_active": true, "kinetic_energy": "S 82%, In 18%", "motion": "stretches In–S"}, {"frequency_cm-1": 245, "symmetry": "Au", "relative_intensity": 37, "raman_active": false, "kinetic_energy": "S 85%", "motion": "stretches In–S"}, {"frequency_cm-1": 248, "symmetry": "Ag", "relative_intensity": null, "raman_active": true, "kinetic_energy": "S 87%", "motion": "stretches In–S"}, {"frequency_cm-1": 257, "symmetry": "Ag", "relative_intensity": null, "raman_active": true, "kinetic_energy": "S 88%", "motion": "stretches In–S"}, {"frequency_cm-1": 260, "symmetry": "Au", "relative_intensity": 100, "raman_active": false, "kinetic_energy": "S 82%, In 18%", "motion": "stretches In–S"}, {"frequency_cm-1": 277, "symmetry": "Au", "relative_intensity": 19, "raman_active": false, "kinetic_energy": "S 80%, In 20%", "motion": "stretches In–S"}, {"frequency_cm-1": 281, "symmetry": "Au", "relative_intensity": 18, "raman_active": false, "kinetic_energy": "S 79%, In 21%", "motion": "stretches In–S"}, {"frequency_cm-1": 292, "symmetry": "Au", "relative_intensity": 47, "raman_active": false, "kinetic_energy": "S 78%, In 22%", "motion": "stretches In–S"}, {"frequency_cm-1": 308, "symmetry": "Ag", "relative_intensity": null, "raman_active": true, "kinetic_energy": "S 88%", "motion": "stretches In–S"}, {"frequency_cm-1": 314, "symmetry": "Au", "relative_intensity": 59, "raman_active": false, "kinetic_energy": "S 89%", "motion": "stretches In–S"}, {"frequency_cm-1": 317, "symmetry": "Ag", "relative_intensity": null, "raman_active": true, "kinetic_energy": "S 93%", "motion": "stretches In–S"}, {"frequency_cm-1": 320, "symmetry": "Ag", "relative_intensity": null, "raman_active": true, "kinetic_energy": "S 94%", "motion": "stretches In–S"}, {"frequency_cm-1": 332, "symmetry": "Au", "relative_intensity": 74, "raman_active": false, "kinetic_energy": "S 86%", "motion": "stretches In–S"}, {"frequency_cm-1": 338, "symmetry": "Au", "relative_intensity": 25, "raman_active": false, "kinetic_energy": "S 84%, In 16%", "motion": "stretches In–S"}, {"frequency_cm-1": 343, "symmetry": "Ag", "relative_intensity": null, "raman_active": true, "kinetic_energy": "S 81%, In 19%", "motion": "stretches In–S"}, {"frequency_cm-1": 352, "symmetry": "Ag", "relative_intensity": null, "raman_active": true, "kinetic_energy": "S 81%, In 19%", "motion": "stretches In–S"}]}, "structure": {"cell": {"a": 7.738, "b": 9.718, "c": 11.177, "alpha": 73.41, "beta": 69.43, "gamma": 84.21}, "sites": [["Cs", "2i", 0.0076, 0.2885, 0.4084], ["Cs", "2i", 0.0413, 0.6863, 0.0468], ["Cs", "2i", 0.2649, 0.9734, 0.1618], ["Cs", "2i", 0.3681, 0.3239, 0.5957], ["In", "2i", 0.3827, 0.9106, 0.6675], ["In", "2i", 0.4664, 0.497, 0.1587], ["S", "2i", 0.2278, 0.0172, 0.8455], ["S", "2i", 0.2422, 0.608, 0.3149], ["S", "2i", 0.2904, 0.0099, 0.4629], ["S", "2i", 0.3204, 0.6453, 0.7295], ["S", "2i", 0.3348, 0.3494, 0.0603]], "relaxed_in": "r²SCAN+rVV10", "starting_structure": "a calculated one from the Materials Project"}, "ground_state": {"method": "r²SCAN+rVV10", "program": "dft", "energy_above_hull_meV_per_atom": 0, "magnetic_order": "none"}, "notes_on_the_results": {"notes": ["The Born charges, as means over directions and each element's atoms, are 1.30 for Cs, 2.37 for In and −1.99 for S. A line's dipole needn't follow from the mean Born charges, since their principal values run from 1.05 to 1.55 for Cs, from 1.45 to 3.15 for In and from −2.97 to −1.34 for S."]}, "run_times": {"this_property": ["r²SCAN+rVV10 finite-difference Γ-point phonons with their ground state (22 atoms, 24 k-points): 9.0 min on 16 vCPUs (AMD EPYC).", "r²SCAN DFPT permittivity and Born charges with their ground state (22 atoms, 24 k-points, further k-points of its own for the field's response): 60 s on 16 vCPUs (AMD EPYC).", "Together these used 2.7 vCPU-hours."]}}